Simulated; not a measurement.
{"formula": "La5As4Te", "space_group": "Immm", "property": "plasma frequency and Fermi velocity", "method": {"name": "r²SCAN+rVV10", "program": "The DFT code and BoltzTraP2 26.3.1", "known_error": "In our tests on 28 metals, its plasma frequencies missed the measured ones by 13% in the median and were mostly too high, most of all in the magnets Fe and FeSn, at 1.7 and 2.6 times the measured."}, "notes": ["BoltzTraP2 interpolated the bands from 312 irreducible k-points. The sums over the Fermi surface are at 300 K, without spin–orbit coupling. The plasma frequency is Drude's, unscreened. All electrons are taken to have one mean free path λ, which isn't calculated. Correlations that make electrons heavier are left out."], "caution": "The crystal's structure or ground state is in some doubt; see the notes after the results.", "values": {"plasma_frequency_eV": 2.79, "rms_fermi_velocity_1e5_m_per_s": 6.3, "resistivity_times_mean_free_path_1e-16_ohm_m2": 40.7, "lowest_plasma_frequency_eV": 2.45, "highest_plasma_frequency_eV": 3.07, "resistivity_times_mean_free_path_along_best_axis_1e-16_ohm_m2": 33.9, "resistivity_times_mean_free_path_along_worst_axis_1e-16_ohm_m2": 52.4}, "structure": {"cell": {"a": 4.389, "b": 6.242, "c": 22.085}, "sites": [["La", "2a", 0, 0, 0], ["La", "4i", 0, 0, 0.1989], ["La", "4i", 0, 0, 0.3904], ["As", "4j", 0.5, 0, 0.0992], ["As", "4j", 0.5, 0, 0.2978], ["Te", "2d", 0.5, 0, 0.5]], "relaxed_in": "r²SCAN+rVV10", "starting_structure": "a calculated one from the Alexandria database"}, "ground_state": {"method": "r²SCAN+rVV10", "program": "dft", "energy_above_hull_meV_per_atom": 10, "magnetic_order": "none"}, "notes_on_the_results": {"notes": ["The plasma frequency is 3.07 eV along b, 2.81 along a and 2.45 along c, with a root mean square of 2.79. On their own k-mesh, these sums have 0.23 states per eV and atom at the Fermi level.", "The resistivity times λ is 33.9 × 10⁻¹⁶ Ω m² along b, 39.9 along a and 52.4 along c, with a harmonic mean of 40.7.", "The remaining notes are on the crystal's structure and ground state.", "Another structure of this formula, one built by analogy with a form of Th₅As₄Te, in space group C2/m, lies 10 meV per atom below the crystal."]}, "run_times": {"this_property": ["r²SCAN+rVV10 single point with band energies, 5 runs (10 atoms, 200 k-points): from 16 s (bands at 59 k-points) to 35 s (bands at 320 k-points) on 16 vCPUs (AMD EPYC), summing to 2.3 min.", "BoltzTraP2, band interpolation and Boltzmann transport, 3 runs (10 atoms, 4 bands): from 2 s (312 irreducible k-points) to 3 s (128 irreducible k-points) on 4 vCPUs (AMD EPYC), summing to 8 s.", "Together these used 38 vCPU-minutes."]}}